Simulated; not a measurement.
{"formula": "Pd3Au13", "space_group": "Amm2", "property": "plasma frequency and Fermi velocity", "method": {"name": "r²SCAN", "program": "The DFT code and BoltzTraP2 26.3.1", "known_error": "In our tests on 28 metals, its plasma frequencies missed the measured ones by 13% in the median and were mostly too high, most of all in the magnets Fe and FeSn, at 1.7 and 2.6 times the measured."}, "notes": ["BoltzTraP2 interpolated the bands from 870 irreducible k-points. The sums over the Fermi surface are at 300 K, without spin–orbit coupling. The plasma frequency is Drude's, unscreened. All electrons are taken to have one mean free path λ, which isn't calculated. Correlations that make electrons heavier are left out."], "values": {"plasma_frequency_eV": 6.71, "rms_fermi_velocity_1e5_m_per_s": 9.96, "resistivity_times_mean_free_path_1e-16_ohm_m2": 11.5, "lowest_plasma_frequency_eV": 6.47, "highest_plasma_frequency_eV": 6.98, "resistivity_times_mean_free_path_along_best_axis_1e-16_ohm_m2": 10.9, "resistivity_times_mean_free_path_along_worst_axis_1e-16_ohm_m2": 12.3}, "structure": {"cell": {"a": 8.164, "b": 8.043, "c": 8.286}, "sites": [["Pd", "2a", 0, 0, 0], ["Pd", "4c", 0.2502, 0, 0.2523], ["Au", "2a", 0, 0, 0.4985], ["Au", "2b", 0.5, 0, 0.0049], ["Au", "2b", 0.5, 0, 0.5001], ["Au", "4c", 0.2475, 0, 0.7522], ["Au", "4d", 0, 0.2447, 0.2498], ["Au", "4e", 0.5, 0.2477, 0.2523], ["Au", "8f", 0.2475, 0.2475, 0.002]], "relaxed_in": "r²SCAN", "starting_structure": "a calculated one from the Alexandria database"}, "ground_state": {"method": "r²SCAN", "program": "dft", "energy_above_hull_meV_per_atom": 6, "magnetic_order": "none"}, "notes_on_the_results": {"notes": ["The plasma frequency is 6.98 eV along b, 6.66 along a and 6.47 along c, with a root mean square of 6.71. On their own k-mesh, these sums have 0.30 states per eV and atom at the Fermi level.", "The resistivity times λ is 10.9 × 10⁻¹⁶ Ω m² along b, 11.4 along a and 12.3 along c, with a harmonic mean of 11.5."]}, "run_times": {"this_property": ["r²SCAN single point with band energies, 8 runs (16 atoms, 192 k-points): from 20 s (bands at 55 k-points) to 3.2 min (bands at 320 k-points) on 16 vCPUs, summing to 15 min.", "BoltzTraP2, band interpolation and Boltzmann transport, 4 runs (16 atoms, 8 bands): from 10 s (55 irreducible k-points) to 13 s (333 irreducible k-points) on 4 vCPUs (AMD EPYC), summing to 46 s.", "Together these used 4.1 vCPU-hours."]}}